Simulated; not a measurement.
{"formula": "HfPt4Zn2In", "space_group": "P4/mmm", "property": "relaxed structure and formation energy", "method": {"name": "r²SCAN", "program": "our DFT code", "known_error": "On alloys and other crystals with few anions or none in our tests, it missed measured formation enthalpies by 0.05 eV per atom and volumes by 1.5% on average. Its competing phases and elements may have used any of our builds. Put on one zero, their energies agreed within 0.13 meV per atom in nine of ten, but about one magnetic run in fifty ended in another state."}, "notes": ["A learned potential took the relaxation's first steps, and DFT finished it. No distortion of lower symmetry was looked for, except any that an order of spins or orbitals brings, so the crystal may be unstable against one.", "The values with spin–orbit coupling rest on a further run, with no atom moved. All the others leave it out. In our tests on six compounds, our DFT code and VASP differed by 0.01 eV per atom on average in the coupling's effect on the formation energy.", "The hull is built from a list of measured and predicted phases of these elements, in the same method. Most of those were relaxed by a learned potential and then loosely by DFT, which in a few left the potential's cell as it was.", "In our tests the cohesive energies of 22 transition metals missed by 0.4 eV per atom on average, and a compound carries its elements' errors in proportion.", "The states at the Fermi level are averaged over about 0.1 eV.", "A label such as Zn1 counts that element's sites, in the structure's order.", "Our list of phases has no other structure of this formula, so none was compared."], "values": {"formation_energy_eV_per_atom": -0.743, "energy_above_hull_meV_per_atom": 84, "cohesive_energy_eV_per_atom": 5.05, "band_gap_eV": 0.0, "states_at_fermi_level_per_eV_per_atom": 0.26, "unenhanced_sommerfeld_coefficient_mJ_per_K2_per_mol_of_atoms": 0.6, "density_g_per_cm3": 15.5, "volume_Å3_per_atom": 16.13, "magnetic_order": "none", "formation_energy_with_spin_orbit_eV_per_atom": -0.711, "band_gap_with_spin_orbit_eV": 0.0, "states_at_fermi_level_with_spin_orbit_per_eV_per_atom": 0.26, "dimensions_of_bonding": 3, "is_polar": false, "nearest_neighbours_Å": {"Pt–In": 2.76, "Pt–Zn": 2.76, "Hf–Pt": 2.78}, "neighbours": {"Hf": "8 Pt at 2.78 Å and 2 Zn at 2.89 Å", "Pt": "4 Zn (2 at 2.76 and 2 at 2.78 Å), 2 In at 2.76 Å, 2 Hf at 2.78 Å and 2 Pt at 2.86 and 2.91 Å", "Zn1": "8 Pt at 2.76 Å and 2 Hf at 2.89 Å", "Zn2": "8 Pt at 2.78 Å and 2 In at 2.89 Å", "In": "8 Pt at 2.76 Å and 2 Zn at 2.89 Å"}, "lowest_mixture_of_other_formulas": [{"formula": "HfPt2Zn", "space_group": "Pmmn", "share_of_atoms": 0.375, "formation_energy_eV_per_atom": -0.991, "structure_is_from": "OQMD"}, {"formula": "PtZn", "space_group": "P4/mmm", "share_of_atoms": 0.312, "formation_energy_eV_per_atom": -0.632, "structure_is_from": "the Materials Project"}, {"formula": "PtIn2", "space_group": "Fm-3m", "share_of_atoms": 0.188, "formation_energy_eV_per_atom": -0.608, "structure_is_from": "the Materials Project"}, {"formula": "HfPt3", "space_group": "P6_3/mmc", "share_of_atoms": 0.125, "formation_energy_eV_per_atom": -1.15, "structure_is_from": "the Materials Project"}], "energy_above_that_mixture_meV_per_atom": 84}, "structure": {"cell": {"a": 4.726, "c": 5.778}, "sites": [["Hf", "1a", 0, 0, 0], ["Pt", "4i", 0, 0.5, 0.2521], ["Zn", "1b", 0, 0, 0.5], ["Zn", "1c", 0.5, 0.5, 0], ["In", "1d", 0.5, 0.5, 0.5]], "relaxed_in": "r²SCAN", "before_relaxation": {"source": "a calculated one from the Open Quantum Materials Database", "space_group": "P4/mmm", "cell": {"a": 4.761, "c": 5.83}, "sites": [["Hf", "1a", 0, 0, 0], ["Pt", "4i", 0, 0.5, 0.2506], ["Zn", "1b", 0, 0, 0.5], ["Zn", "1c", 0.5, 0.5, 0], ["In", "1d", 0.5, 0.5, 0.5]]}}, "notes_on_the_results": {"notes": ["The formation energy is relative to hcp Hf, fcc Pt, hcp Zn and tetragonal In.", "No lower state came from starting with parallel spins."]}, "run_times": {"relaxation_and_ground_state": ["The learned potential PET-MAD, first guess at the structure, which DFT may not use (8 atoms): 16 s on 4 vCPUs (AMD EPYC).", "Our DFT code, r²SCAN single point, 5 runs (8 atoms): from 11 s (64 k-points, spin-polarised) to 46 s (720 k-points) on 4 vCPUs (Intel Xeon), summing to 2.3 min.", "Our DFT code, r²SCAN relaxation (8 atoms, 288 k-points, 6 steps): 40 s on 4 vCPUs (Intel Xeon).", "Our DFT code, r²SCAN relaxation (8 atoms, 720 k-points, 4 steps): 10 s on 16 vCPUs (Intel Xeon).", "Our DFT code, r²SCAN single point with band energies (8 atoms, 360 k-points, bands at 174 k-points): 23 s on 4 vCPUs (Intel Xeon).", "Our DFT code, r²SCAN single point with density of states (8 atoms, 180 k-points, 1,440-point k-mesh for the density of states): 17 s on 4 vCPUs (Intel Xeon).", "Our DFT code, r²SCAN+SOC single point with density of states (8 atoms, 180 k-points, 1,440-point k-mesh for the density of states): 35 s on 16 vCPUs (Intel Xeon).", "Together these used 28 vCPU-minutes."]}}